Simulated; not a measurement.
{"property": "core-level binding energies and their shifts (XPS)", "surface": "bare W(110)", "species": "O (oxygen atom), adsorbed whole. It is bonded to 3 W of the surface, in a hollow with no atom of the next layer beneath it.", "structure_from": "r²SCAN+rVV10 in our DFT code relaxed it, after a search with a learned potential. It's the lowest structure found in which the adsorbate stays whole, and its reactions, which may lead lower, weren't searched for. In that functional it lies at -7.31 eV from the clean slab and the free adsorbate.", "series": ["Core levels after adsorption of single atoms on bare W(110), changing the element", "Core levels after adsorption of OHx on bare W(110), changing the number of H", "Core levels after adsorption of O on the close-packed faces of bare metals, changing the metal", "Core levels after adsorption of O on the metals, nitrides and oxides that meet in selective deposition, changing the surface"], "slab": "The slab was cut from the bulk crystal, with 4 atomic layers. The lowest 2 are held at the bulk's places. Here its cell has 64 W and O in all, on 1.13 nm², which makes 0.88 of the added species per nm².", "definition": "A binding energy is the energy that takes one electron out of that atom's core shell, with the other electrons relaxed and the nuclei held, as in the main line of an X-ray photoelectron spectrum (XPS). It counts from the Fermi level. For a shift from a gas, the clean face's work function is added. A shift is this line less the other, so that a positive one is a higher binding energy. Its initial-state part is the change in the depth of the shell's Kohn–Sham level without a hole, and its final-state part is the rest, which is negative where the hole is better screened. Satellites, multiplets and vibrations are left out.", "method": "Plane-wave PAW DFT in VASP 6.6.1, in r²SCAN, RPBE and PBEsol, all on that one structure, with a cutoff of 450 eV, real-space projectors, Gaussian smearing of 0.15 eV, a Γ-centred 3×3 mesh, and the Coulomb kernel cut off across the vacuum. The PAW files are W_sv_GW and O. Each energy is the difference of two self-consistent total energies, with and without the hole (ΔSCF). The hole is spherical and has no spin, and the rest of the core is frozen. The runs have no spin. The electron goes to the Fermi level. Our own classical correction, for a charge and its mirror image with the calculated dipole, takes out the repulsion of the hole's periodic images. Charges are Bader's, from critic2, and count the hole's own. They're only a rough guide to a shift, since a hole makes its atom's basin swell, and the border between two atoms of one element moves easily. So a species' gain of Bader electrons overstates what the hole draws from the slab, most of all where its atom is bonded to the surface. A bond here is a distance within about 0.4 Å of the sum of two covalent radii.", "scale": "The calculation gives only differences, so each functional is made to match one measured line of each element, which no shift depends on: O 1s at 539.9 eV in H2O gas (as given by Ozaki et al., 2016); W 4f7/2 at 31.4 eV from the Fermi level in tungsten (as given by the X-Ray Data Booklet).", "known_errors": "Our lab check was on faces of metals, clean and with atoms or small molecules. r²SCAN missed 19 measured shifts of the substrate's own top atoms by 0.07 eV on average, or 20% of their mean size (RPBE by 0.06 eV and PBEsol by 0.06 eV), and by 0.1 at most, and had the right sign in 15 of the 15 of 0.2 eV or more. It missed 34 binding energies by 0.20 eV on average, or 0.05% (RPBE by 0.26 eV and PBEsol by 0.27 eV), and by 0.7 at most. In a change of those from one species or surface to another it missed by 0.29 eV, or 23% of the changes' mean size. That met our own marks. It had no case like this one, with such a species on this sort of substrate, so these values' errors may be larger. On the molecules by which we chose the PAW files, r²SCAN's shifts differed on average from those of all-electron PySCF, whose whole core relaxes, by 0.03 eV for O (2%; 8 molecules; 0.05 eV in the final-state part alone) and 0.07 eV for W (1%; 4 molecules; 0.03 eV in the final-state part alone). In tests on Al, Cu or Ru, a line moved by 0.02 eV on average and 0.07 at most with the holes twice as far apart, at the same coverage (6 holes, in PBEsol); by 0.01 eV on average and 0.02 at most with a finer k-mesh (6 holes, in PBEsol); by 0.04 eV on average and 0.14 at most with a cutoff of 600 eV and exact projectors (6 holes, in r²SCAN). At the top of a tall species the holes' distance moved one by 0.11 eV. No thicker slab of a metal was tested. No shift of a surface species from a free molecule was checked against measurements, and such a one also has the error of the face's vacuum level. The lines are for this coverage, and include the field of the species in the other cells. In three PBEsol tests outside metals, a quarter of the coverage moved a line by 0.14 to 0.37 eV, or 14 to 27% of the species' change to the vacuum level. A line also depends on its structure: bonds 0.02 Å shorter moved one molecule's Hf 4f by 0.22 eV.", "substrate": {"about": "Its own lines are of a hole in a supercell of 64 atoms of the bulk crystal, at the slab's calculated lattice. The scales' crystals have lattices of their own, so even a pure metal's line can differ a little from the one that sets its scale.", "binding_energy_eV": {"W 4f7/2": {"r²SCAN": 31.39, "RPBE": 31.39, "PBEsol": 31.39}}, "clean_face's_work_function_eV": {"r²SCAN": 4.92, "RPBE": 4.68, "PBEsol": 4.92}, "work_function_with_the_species_in_r²SCAN_eV": 4.87}, "lines": [{"line": "O 1s", "atom": "O1", "which_is": "O, bonded to 3 W of the surface", "atoms_like_it_with_itself": 1, "bond_lengths_ang": {"surface W": [2.05, 2.06, 2.06]}, "height_over_the_clean_face's_outermost_heavy_atom_ang": 1.2, "binding_energy_eV": {"r²SCAN": 530.54, "RPBE": 530.62, "PBEsol": 530.8}, "shifts": [{"from": "free H2O's O bonded to 2 H", "eV": {"r²SCAN": -4.44, "RPBE": -4.6, "PBEsol": -4.18}, "initial-state_part_in_r²SCAN_eV": 1.52, "final-state_part_in_r²SCAN_eV": -5.96}], "in_r²SCAN": {"bader_charge_without_and_with_the_hole_e": [-1.16, -0.78], "species'_gain_of_bader_electrons_with_the_hole": 0.63, "correction_for_the_hole's_images_already_included_eV": 0.0}}, {"line": "W 4f7/2", "atom": "W2", "which_is": "surface W bonded to 10 W, and to O of the species", "atoms_like_it_with_itself": 3, "bond_lengths_ang": {"W": "2.71 to 3.16", "species O": [2.06]}, "height_over_the_clean_face's_outermost_heavy_atom_ang": 0.0, "binding_energy_eV": {"r²SCAN": 31.5, "RPBE": 31.48, "PBEsol": 31.49}, "shifts": [{"from": "the substrate's own line", "eV": {"r²SCAN": 0.11, "RPBE": 0.09, "PBEsol": 0.1}, "initial-state_part_in_r²SCAN_eV": 0.29, "final-state_part_in_r²SCAN_eV": -0.18}], "in_r²SCAN": {"bader_charge_without_and_with_the_hole_e": [0.3, -0.24], "range_of_the_like_atoms'_initial-state_shifts_from_this_one_eV": [-0.21, 0.0], "correction_for_the_hole's_images_already_included_eV": 0.0}}], "agreement_of_the_functionals": {"shifts_whose_sign_they_agree_on": 1, "shifts_whose_sign_they_disagree_on": 0, "other_shifts_within_0.1_eV_of_zero_in_one_or_more": 1, "their_mean_span": "0.22 eV, or 10% of the shifts' mean size"}, "clean_face's_top_atoms'_binding_energies_in_r²SCAN_eV": ["W bonded to 10 W, 0.0 Å deep: 31.16", "W bonded to 14 W, 2.2 Å deep: 31.40"], "structure": {"about": "In Å, with z along the outward normal. The atoms with lines are numbered, and the rest of the species and the slab's nearest atoms follow.", "cell_ang": [[10.951, 0.0, 0.0], [-3.65, 10.325, 0.0], [0.0, 0.0, 18.0]], "atoms": ["O1 0.00 0.00 0.00", "W2 0.38 1.66 -1.16", "W 1.36 -0.96 -1.19", "W -1.44 -0.91 -1.16", "W -0.52 0.37 -3.36", "W -0.52 4.22 -1.21", "W 1.30 2.95 -3.38", "W 3.14 1.66 -1.23", "W -2.43 1.72 -1.22", "W -1.43 2.95 -3.37", "W 2.21 0.37 -3.37", "W 2.20 4.24 -1.21"]}, "run_times": ["the ground state of a slab in VASP, in PBEsol and then RPBE and then r²SCAN (65 atoms): 6,540 s on 16 vCPUs (Intel Xeon).", "a core hole of a slab in VASP, in PBEsol and then RPBE and then r²SCAN, 2 runs (65 atoms): 2,954 to 5,111 s each on 16 vCPUs (AMD EPYC)."]}